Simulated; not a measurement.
{"formula": "Sc3RhN", "space_group": "Cmcm", "property": "optical response and colour of a metal", "method": {"name": "r²SCAN", "program": "dft", "known_error": "In our tests on 21 metals, its reflectance near 633 nm missed the measured one by 4 percentage points in the median, but by 19 to 28 in copper, TiN and AuAl₂, and in an earlier test by 38 in VN."}, "notes": ["The spectrum is that of independent particles, without local fields or spin–orbit coupling. The free electrons' damping isn't calculated, but taken as 0.1 eV. The transitions between bands are smeared by 0.1 eV, and their lifetimes, which would smooth peaks and dips, are left out.", "A reflectance is a flat surface's at normal incidence, and the colour is that of its mirror reflection in daylight. They and ε are means over polarisations. The film is free-standing and has that mean ε, and the sunlight is AM1.5G. The sphere is far smaller than the wavelength, and a value for a range is a mean over photon energy. The dip is the lowest clear local minimum from 390 to 750 nm, and its place is only rough.", "The lowest plasmon is taken as the first energy at which ε₁ rises through zero with an ε₂ under 2, or under 5 if that zero is sharp. The strongest peak of energy loss can lie far higher. Over 8 eV ε₁ often grazes zero, so the plasmon can be many eV wide, and another zero could have counted. Its energy hasn't been tested against measurement."], "values": {"unscreened_plasma_energy_of_free_electrons_eV": 2.26, "least_unscreened_plasma_energy_over_polarisations_eV": 1.43, "polarisation_of_plasmon_and_onset": "along c", "lowest_plasmon_eV": 11.57, "interband_onset_eV": null, "reflectance_percent": {"450 nm": 40, "550 nm": 36, "633 nm": 45, "650 nm": 47}, "permittivity_at_633_nm": {"ε1": -0.55, "ε2": 10}, "dip_in_reflectance": {"wavelength_nm": 520, "reflectance_percent": 35}, "interband_ε2": {"0.5 eV": 57, "0.75 eV": 44, "1 eV": 29, "1.25 eV": 26, "1.5 eV": 21, "2 eV": 10, "3 eV": 12, "5 eV": 8.0}, "plasmonic_quality_−ε1/ε2_at_633_nm": 0.05, "colour_CIELAB": {"L*": 68, "a*": 9, "b*": -2, "C*": 9}, "sunlight_absorbed_by_an_opaque_piece_percent": 49, "daylight_through_a_10_nm_film_percent": 44, "width_of_hyperbolic_range_eV": 0.0, "absorption_of_a_small_sphere_in_water_um2_per_um3": {"400 to 700 nm": 18, "700 to 1350 nm": 6.9}, "mean_interband_ε2_from_800_to_2500_nm": 34}, "structure": {"cell": {"a": 3.253, "b": 11.691, "c": 8.482}, "sites": [["Sc", "4c", 0, 0.0539, 0.25], ["Sc", "8f", 0, 0.3725, 0.0531], ["Rh", "4c", 0, 0.7403, 0.25], ["N", "4a", 0, 0, 0]], "relaxed_in": "r²SCAN", "starting_structure": "a calculated one from the Alexandria database"}, "ground_state": {"method": "r²SCAN", "program": "dft", "energy_above_hull_meV_per_atom": 99, "magnetic_order": "none"}, "notes_on_the_results": {"notes": ["The free electrons' plasma energy is 2.26 eV (1.4 along a, 1.4 along b and 3.3 along c). The plasmon is given for light polarised along c, where the crystal conducts best. That polarisation's ε₁ first rises through zero at 0.88 eV, but with an ε₂ of 29 that is too damped to count as a plasmon. The lowest zero that is sharp, or has little loss, is the plasmon at 11.57 eV.", "Up to 8 eV, the mean ε₂ of the transitions between bands has a local peak of 12 at 3.0 eV. For light polarised along c, the ε₂ of the transitions between bands is already over 1 at 0.3 eV, the lowest energy that is looked at, so no onset is given. A clear window, in which it stays under 1 just above the plasmon, is looked for only where the plasmon lies under 5 eV.", "At 633 nm, by axis, ε is −3.7 + 10i along a, 4.6 + 8.7i along b and −2.5 + 12i along c. Depending on the polarisation, it reflects 52% along a, 34% along b and 50% along c, a contrast of 18 points.", "Between 0.5 and 5 eV, a small sphere of it in water absorbs with its most prominent peak at 2.16 eV, where its cross-section for each volume is 20 μm² per μm³ and ε is −1.1 + 9.0i for the polarisation that absorbs most. By 5 eV that cross-section has risen further, to 55. The sphere's plasmon needs ε₁ near −3.5 and a small ε₂.", "From 4.09 eV to 5.46 eV, ε₁ is negative for one polarisation and positive for another, and that is the widest of several such stretches. But to count as hyperbolic it has to be larger in size than ε₂ in both, and no such range is 0.05 eV wide. Within that stretch it comes nearest at 5.12 eV, where ε is 1.7 + 7.0i along a, −2.0 + 8.2i along b and −1.1 + 7.9i along c."]}, "run_times": {"this_property": ["r²SCAN single point with independent-particle optics (10 atoms, 432 k-points, 216-point k-mesh for the optics, 145 bands, k·p interpolation between the k-points): 92 s on 4 vCPUs (AMD EPYC)."]}}